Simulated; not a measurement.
{"formula": "Fe2B", "space_group": "I4/mcm", "property": "relaxed structure and ground state", "method": {"name": "r²SCAN", "program": "VASP 6.6.1", "in_general": "The crystal is relaxed with density functional theory in VASP, a plane-wave PAW code, using r²SCAN, a meta-GGA functional, with spin. DFT starts from a learned potential's guess (PET-MAD or PET-OMat) where that lies near the starting structure, and from the starting structure too where the guess goes far. A few collinear magnetic orders are tried wherever a moment survives, and the relaxation keeps the starting symmetry unless such an order lowers it. All this is at 0 K, for perfectly ordered crystals, without zero-point energy, spin–orbit coupling, a Hubbard U or long-range dispersion forces. VASP gives the energies, forces and stresses, and our own optimiser moves the atoms and the cell, with the stress corrected for the finite cutoff.", "caveats": ["In our tests r²SCAN made most magnetic metals' net moments too large, a few by over half. A weak moment can be several times too large, and even a large one may not be real.", "r²SCAN puts the magnetic metals Cr, Fe and Co too low in energy beside many of their compounds, so one that has been made can seem unstable, most of all where that element is among its competing phases. In our tests, the formation energies of CoSb, Co₂P, Zr₂Co, HfCo₂, FeGe, FeSi and Cr₃Si lay about 0.1 to 0.2 eV per atom above measured ones, but those of Pt's alloys with Cr or Fe (CrPt₃, FePt, FePt₃ and Fe₃Pt) lay about as far below."]}, "notes": ["r²SCAN puts the magnetic metals Cr, Fe and Co too low in energy beside many of their compounds, so one that has been made can seem unstable, most of all where that element is among its competing phases. In our tests, the formation energies of CoSb, Co₂P, Zr₂Co, HfCo₂, FeGe, FeSi and Cr₃Si lay about 0.1 to 0.2 eV per atom above measured ones, but those of Pt's alloys with Cr or Fe (CrPt₃, FePt, FePt₃ and Fe₃Pt) lay about as far below.", "In our tests r²SCAN made most magnetic metals' net moments too large, a few by over half. A weak moment can be several times too large, and even a large one may not be real."], "values": {"volume_Å3_per_atom": 9.14, "density_g_per_cm3": 7.42, "formation_energy_eV_per_atom": -0.248, "cohesive_energy_eV_per_atom": 5.41, "band_gap_eV": 0.0, "magnetic_order": "ferromagnetic", "net_spin_moment_μB_per_formula_unit": 4.66, "largest_atomic_spin_moment_μB": 2.46}, "structure": {"cell": {"a": 5.091, "c": 4.234}, "sites": [["Fe", "8h", 0.1673, 0.6673, 0], ["B", "4a", 0, 0, 0.25]], "relaxed_in": "r²SCAN", "starting_structure": "a measured one from the Crystallography Open Database", "before_relaxation": {"space_group": "I4/mcm", "cell": {"a": 5.109, "c": 4.249}, "sites": [["Fe", "8h", 0.1661, 0.6661, 0], ["B", "4a", 0, 0, 0.25]]}}, "measured": ["Measured at an unlisted temperature: a = 5.109 Å and c = 4.249 Å (Anisotropy in single-crystal refractory compounds, Proceedings of an international symposium 1, 3, 1968; COD 1511153). The relaxed volume is 1.1% smaller. In the measured cell, the relaxed fractional coordinates put every atom within 0.01 Å of its measured place."], "notes_on_the_results": {"notes": ["Relaxed Fe₂B: space group I4/mcm, 6 atoms in the primitive cell, 9.14 Å³ per atom, 7.42 g/cm³", "Neighbours: Fe has 4 B at 2.17 Å and 11 Fe at 2.41 to 2.72 Å. B has 2 B at 2.12 Å and 8 Fe at 2.17 Å.", "Formation energy: −0.248 eV per atom, from ferromagnetic bcc Fe (space group Im-3m) and α-rhombohedral B (space group R-3m).", "Cohesive energy: 5.41 eV per atom, from free atoms. The elements' own are Fe 4.66, B 6.16. These all leave out spin–orbit coupling, which usually lowers a free atom's energy more than a bound one's, and so would probably lower the crystal's cohesive energy by up to about 0.04 eV per atom.", "Magnetism: ferromagnetic, with a net moment of 4.66 μB per formula unit (μ₀M = 1.980 T). The moments within atomic spheres, whose radii are about 0.4 of each atom's shortest bond and so grow with it, are Fe 2.46, B −0.18 μB.", "This is the lowest state found from ten collinear starts. On the structure relaxed from parallel spins, rougher runs with fewer k-points give the states these energies in meV per Fe, by the share of Fe–Fe pairs that are opposed: parallel, 0; none at 2.41 Å, half at 2.43 Å, none at 2.68 Å and half at 2.72 Å, +172; none at 2.41 Å, half at 2.43 Å, half at 2.68 Å and none at 2.72 Å, +181; all at 2.41 Å, none at 2.43 Å, half at 2.68 Å and half at 2.72 Å, +245. With each relaxed and with the full k-points, the best other state lies 164 meV per Fe higher. The list leaves out further states, from +265 up.", "Band gap (r²SCAN): none, so it is a metal. The density of states at the Fermi level, averaged over about 0.1 eV, is 0.51 per eV per atom. Its spin polarisation is 58%, in favour of the minority spin."]}, "run_times": {"this_calculation": ["VASP, r²SCAN single point, 11 runs: from 72 s (6 atoms, 5×5×5 k-mesh, spin-polarised, light settings) to 18 min (12 atoms, 256 k-points, spin-polarised, light settings) on 4 vCPUs (AMD EPYC), summing to 96 min.", "VASP, r²SCAN single point, 2 runs (spin-polarised): 11 min (24 atoms, 128 k-points, light settings) and 18 min (12 atoms, 480 k-points) on 16 vCPUs (AMD EPYC).", "The learned potential PET-OMat, finite-difference Hessian to precondition DFT's relaxation, 4 runs: from 9 s (12 atoms) to 12 s (6 atoms) on 4 vCPUs (AMD EPYC), summing to 41 s.", "VASP, r²SCAN relaxation, 4 runs (spin-polarised): from 3.2 min (6 atoms, 7×7×7 k-mesh, 3 steps) to 35 min (12 atoms, 480 k-points, 2 steps) on 16 vCPUs, summing to 79 min.", "VASP, r²SCAN single point with band energies (6 atoms, 768 k-points, bands at 216 k-points, spin-polarised): 6.3 min on 16 vCPUs (AMD EPYC).", "Together these used 37 vCPU-hours."]}}